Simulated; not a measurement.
{"formula": "SrRh3Ge2", "space_group": "Imma", "property": "relaxed structure and formation energy", "method": {"name": "r²SCAN", "program": "dft", "known_error": "On alloys and other crystals with few anions or none in our tests, it missed measured formation enthalpies by 0.05 eV per atom and volumes by 1.5% on average. Its competing phases and elements may have used any of our builds. Put on one zero, their energies agreed within 0.13 meV per atom in nine of ten, but about one magnetic run in fifty ended in another state."}, "notes": ["A learned potential took the relaxation's first steps, and DFT finished it. No distortion of lower symmetry was looked for, except any that an order of spins or orbitals brings, so the crystal may be unstable against one.", "The hull is built from a list of measured and predicted phases of these elements, in the same method. Most of those were relaxed by a learned potential and then loosely by DFT, which in a few left the potential's cell as it was.", "In our tests the cohesive energies of 22 transition metals missed by 0.4 eV per atom on average, and a compound carries its elements' errors in proportion.", "The states at the Fermi level are averaged over about 0.1 eV.", "A label such as Rh1 counts that element's sites, in the structure's order.", "The formation energy is relative to fcc Sr (ferromagnetic in r²SCAN, unlike the real metal; the moments lower that metal by about 8 meV per Sr atom), fcc Rh and diamond Ge."], "values": {"formation_energy_eV_per_atom": -0.763, "energy_above_hull_meV_per_atom": 0, "cohesive_energy_eV_per_atom": 5.08, "band_gap_eV": 0.0, "states_at_fermi_level_per_eV_per_atom": 0.35, "unenhanced_sommerfeld_coefficient_mJ_per_K2_per_mol_of_atoms": 0.83, "density_g_per_cm3": 8.55, "volume_Å3_per_atom": 17.52, "magnetic_order": "none", "dimensions_of_bonding": 3, "is_polar": false, "nearest_neighbours_Å": {"Rh–Ge": 2.46, "Sr–Rh": 3.27}, "neighbours": {"Sr": "12 Rh at 3.27 to 3.56 Å, 6 Ge (2 at 3.27, 2 at 3.31 and 2 at 3.39 Å) and 2 Sr at 3.68 Å", "Rh1": "4 Ge at 2.50 Å, 4 Rh at 2.88 Å and 4 Sr (2 at 3.31 and 2 at 3.51 Å)", "Rh2": "4 Ge (2 at 2.46 and 2 at 2.50 Å), 4 Rh (2 at 2.88 and 2 at 2.90 Å) and 4 Sr (2 at 3.27 and 2 at 3.56 Å) [1 more Rh at 3.33 Å]", "Ge": "6 Rh (2 at 2.46 and 4 at 2.50 Å), 2 Ge at 2.97 and 3.37 Å and 3 Sr (1 at 3.27, 1 at 3.31 and 1 at 3.39 Å)"}, "lowest_mixture_of_other_formulas": [{"formula": "Sr2Rh12Ge7", "space_group": "P-6", "share_of_atoms": 0.438, "formation_energy_eV_per_atom": -0.643, "structure_is_from": "Alexandria"}, {"formula": "SrRh2Ge2", "space_group": "I4/mmm", "share_of_atoms": 0.312, "formation_energy_eV_per_atom": -0.85, "structure_is_from": "the Materials Project"}, {"formula": "SrRh2Ge", "space_group": "Cmcm", "share_of_atoms": 0.25, "formation_energy_eV_per_atom": -0.657, "structure_is_by_analogy": true}], "energy_above_that_mixture_meV_per_atom": -52}, "structure": {"cell": {"a": 7.338, "b": 9.966, "c": 5.75}, "sites": [["Sr", "4e", 0, 0.25, 0.7286], ["Rh", "4c", 0.25, 0.25, 0.25], ["Rh", "8f", 0.2734, 0, 0], ["Ge", "8h", 0, 0.081, 0.2165]], "relaxed_in": "r²SCAN", "before_relaxation": {"source": "a calculated one, made by putting other elements into a structure from the Materials Project or the Crystallography Open Database and relaxing it with the learned potential PET-OMat", "space_group": "Imma", "cell": {"a": 7.392, "b": 10.074, "c": 5.81}, "sites": [["Sr", "4e", 0, 0.25, 0.7296], ["Rh", "4c", 0.25, 0.25, 0.25], ["Rh", "8f", 0.2732, 0, 0], ["Ge", "8h", 0, 0.0816, 0.2175]]}}, "notes_on_the_results": {"notes": ["Another structure of this formula, one from Alexandria in space group P6/mmm, lies 7 meV per atom above the crystal.", "The relaxed crystal is itself among the listed phases, one from our own calculations.", "No lower state came from starting with parallel spins."]}, "run_times": {"relaxation_and_ground_state": ["The learned potential PET-MAD, first guess at the structure, which DFT may not use (12 atoms): 10 s on 4 vCPUs (Intel Xeon).", "r²SCAN single point, 4 runs (12 atoms): from 16 s (45 k-points, spin-polarised) to 38 s (144 k-points, spin-polarised, light settings) on 4 vCPUs (Intel Xeon), summing to 1.9 min.", "r²SCAN single point (12 atoms, 576 k-points): 13 s on 16 vCPUs (Intel Xeon).", "r²SCAN relaxation (12 atoms, 192 k-points, 5 steps): 12 s on 16 vCPUs (Intel Xeon).", "r²SCAN single point with band energies (12 atoms, 240 k-points, bands at 188 k-points): 42 s on 16 vCPUs (Intel Xeon).", "Together these used 26 vCPU-minutes."]}}